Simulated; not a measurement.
{"formula": "RhZn2In", "space_group": "I-4m2", "property": "optical response and colour of a metal", "method": {"name": "r²SCAN", "program": "dft", "known_error": "In our tests on 21 metals, its reflectance near 633 nm missed the measured one by 4 percentage points in the median, but by 19 to 28 in copper, TiN and AuAl₂, and in an earlier test by 38 in VN."}, "notes": ["The spectrum is that of independent particles, without local fields or spin–orbit coupling. The free electrons' damping isn't calculated, but taken as 0.1 eV. The transitions between bands are smeared by 0.1 eV, and their lifetimes, which would smooth peaks and dips, are left out.", "A reflectance is a flat surface's at normal incidence, and the colour is that of its mirror reflection in daylight. They and ε are means over polarisations. The film is free-standing and has that mean ε, and the sunlight is AM1.5G. The sphere is far smaller than the wavelength, and a value for a range is a mean over photon energy. The dip is the lowest clear local minimum from 390 to 750 nm, and its place is only rough.", "The lowest plasmon is taken as the first energy at which ε₁ rises through zero with an ε₂ under 2, or under 5 if that zero is sharp. The strongest peak of energy loss can lie far higher. Over 8 eV ε₁ often grazes zero, so the plasmon can be many eV wide, and another zero could have counted. Its energy hasn't been tested against measurement."], "values": {"unscreened_plasma_energy_of_free_electrons_eV": 5.23, "least_unscreened_plasma_energy_over_polarisations_eV": 4.42, "polarisation_of_plasmon_and_onset": "across c", "lowest_plasmon_eV": 14.06, "interband_onset_eV": null, "reflectance_percent": {"450 nm": 48, "550 nm": 47, "633 nm": 47, "650 nm": 47}, "permittivity_at_633_nm": {"ε1": 6.3, "ε2": 17}, "dip_in_reflectance": {"wavelength_nm": 580, "reflectance_percent": 47}, "interband_ε2": {"0.5 eV": 7.6, "0.75 eV": 9.3, "1 eV": 14, "1.25 eV": 22, "1.5 eV": 17, "2 eV": 17, "3 eV": 19, "5 eV": 13}, "colour_CIELAB": {"L*": 74, "a*": 0, "b*": -2, "C*": 2}, "sunlight_absorbed_by_an_opaque_piece_percent": 47, "daylight_through_a_10_nm_film_percent": 25, "width_of_hyperbolic_range_eV": 0.0, "absorption_of_a_small_sphere_in_water_um2_per_um3": {"400 to 700 nm": 12, "700 to 1350 nm": 6.2}, "mean_interband_ε2_from_800_to_2500_nm": 15}, "structure": {"cell": {"a": 3.859, "c": 8.228}, "sites": [["Rh", "2a", 0, 0, 0], ["Zn", "2b", 0, 0, 0.5], ["Zn", "2c", 0, 0.5, 0.25], ["In", "2d", 0, 0.5, 0.75]], "relaxed_in": "r²SCAN", "starting_structure": "a calculated one from the Alexandria database"}, "ground_state": {"method": "r²SCAN", "program": "dft", "energy_above_hull_meV_per_atom": 94, "magnetic_order": "none"}, "notes_on_the_results": {"notes": ["The free electrons' plasma energy is 5.23 eV (5.6 across c and 4.4 along c). The plasmon is given for light polarised across c, where the crystal conducts best. That polarisation's ε₁ first rises through zero at 1.00 eV, but with an ε₂ of 18 that is too damped to count as a plasmon. The lowest zero that is sharp, or has little loss, is the plasmon at 14.06 eV.", "Up to 8 eV, the mean ε₂ of the transitions between bands has local peaks of 22 at 1.2 eV, 20 at 2.9 eV and 15 at 4.8 eV. For light polarised across c, the ε₂ of the transitions between bands is already over 1 at 0.3 eV, the lowest energy that is looked at, so no onset is given. A clear window, in which it stays under 1 just above the plasmon, is looked for only where the plasmon lies under 5 eV.", "At 633 nm, depending on the polarisation, it reflects 45% across c and 50% along c, a contrast of 4 points by the unrounded values.", "Between 0.5 and 5 eV, a small sphere of it in water absorbs with its most prominent peak at 0.96 eV, where its cross-section for each volume is 5.9 μm² per μm³ and ε is −3.8 + 16i for the polarisation that absorbs most. By 5 eV that cross-section has risen further, to 42. The sphere's plasmon needs ε₁ near −3.5 and a small ε₂.", "From 3.39 eV to 4.49 eV, ε₁ is negative for one polarisation and positive for another, and that is the widest of several such stretches. But to count as hyperbolic it has to be larger in size than ε₂ in both, and no such range is 0.05 eV wide. Within that stretch it comes nearest at 3.73 eV, where ε is −4.2 + 14i across c and 4.5 + 15i along c."]}, "run_times": {"this_property": ["r²SCAN single point with independent-particle optics (4 atoms, 972 k-points, 486-point k-mesh for the optics, 53 bands, k·p interpolation between the k-points): 25 s on 4 vCPUs (AMD EPYC)."]}}